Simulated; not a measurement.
{"formula": "ScCu3Ge2", "space_group": "C2/m", "property": "optical response and colour of a metal", "method": {"name": "r²SCAN", "program": "dft", "known_error": "In our tests on 21 metals, its reflectance near 633 nm missed the measured one by 4 percentage points in the median, but by 19 to 28 in copper, TiN and AuAl₂, and in an earlier test by 38 in VN."}, "notes": ["The spectrum is that of independent particles, without local fields or spin–orbit coupling. The free electrons' damping isn't calculated, but taken as 0.1 eV. The transitions between bands are smeared by 0.1 eV, and their lifetimes, which would smooth peaks and dips, are left out.", "A reflectance is a flat surface's at normal incidence, and the colour is that of its mirror reflection in daylight. They and ε are means over polarisations. The film is free-standing and has that mean ε, and the sunlight is AM1.5G. The sphere is far smaller than the wavelength, and a value for a range is a mean over photon energy.", "r²SCAN puts the filled d bands of Cu too high, so any transitions from them begin too low, in a true metal by some tenths of an eV.", "The lowest plasmon is taken as the first energy at which ε₁ rises through zero with an ε₂ under 2, or under 5 if that zero is sharp. The strongest peak of energy loss can lie far higher. Over 8 eV ε₁ often grazes zero, so the plasmon can be many eV wide, and another zero could have counted. Its energy hasn't been tested against measurement."], "structure": {"cell": {"a": 14.861, "b": 3.956, "c": 6.373, "beta": 109.87}, "sites": [["Sc", "4i", 0.1196, 0, 0.1696], ["Cu", "4i", 0.0718, 0, 0.6778], ["Cu", "4i", 0.3069, 0, 0.0979], ["Cu", "4i", 0.3619, 0, 0.5084], ["Ge", "4i", 0.2354, 0, 0.6939], ["Ge", "4i", 0.483, 0, 0.1858]], "relaxed_in": "r²SCAN", "starting_structure": "a calculated one from the Alexandria database"}, "values": {"unscreened_plasma_energy_of_free_electrons_eV": 4.16, "least_unscreened_plasma_energy_over_polarisations_eV": 2.93, "polarisation_of_plasmon_and_onset": "in the direction in which the crystal conducts best", "lowest_plasmon_eV": 16.05, "interband_onset_eV": null, "reflectance_percent": {"450 nm": 52, "550 nm": 52, "633 nm": 56, "650 nm": 57}, "permittivity_at_633_nm": {"ε1": -2.2, "ε2": 21}, "interband_ε2": {"0.5 eV": 50, "0.75 eV": 37, "1 eV": 29, "1.25 eV": 29, "1.5 eV": 26, "2 eV": 20, "3 eV": 14, "5 eV": 8.8}, "plasmonic_quality_−ε1/ε2_at_633_nm": 0.1, "colour_CIELAB": {"L*": 78, "a*": 1, "b*": 1, "C*": 2}, "sunlight_absorbed_by_an_opaque_piece_percent": 42, "daylight_through_a_10_nm_film_percent": 23, "width_of_hyperbolic_range_eV": 0.0, "absorption_of_a_small_sphere_in_water_um2_per_um3": {"400 to 700 nm": 15, "700 to 1350 nm": 4.8}, "mean_interband_ε2_from_800_to_2500_nm": 33}, "ground_state": {"method": "r²SCAN", "program": "dft", "energy_above_hull_meV_per_atom": 55, "magnetic_order": "none"}, "notes_on_the_results": {"notes": ["The free electrons' plasma energy is 4.16 eV (5.0 along b, 4.2 at 8° from c and 2.9 nearly perpendicular to the bc plane). The plasmon is given for light polarised in the direction in which the crystal conducts best. That polarisation's ε₁ first rises through zero at 1.14 eV, but with an ε₂ of 21 that is too damped to count as a plasmon. The lowest zero that is sharp, or has little loss, is the plasmon at 16.05 eV.", "For light polarised in the direction in which the crystal conducts best, the ε₂ of the transitions between bands is already over 1 at 0.3 eV, the lowest energy that is looked at, so no onset is given. A clear window, in which it stays under 1 just above the plasmon, is looked for only where the plasmon lies under 5 eV.", "At 633 nm, by axis, ε is −4.0 + 25i at 7° from a, −2.7 + 23i nearly perpendicular to the ab plane and 0.11 + 15i along b. Depending on the polarisation, the reflectance runs from 49 to 61%, a contrast of 12 points.", "The absorption of a small sphere of it in water has no strong, clear peak between 0.5 and 5 eV, but rises to 58 μm² per μm³ by 5 eV. The sphere's plasmon needs ε₁ near −3.5 and a small ε₂.", "From 1.96 eV to 3.68 eV, ε₁ is negative for one polarisation and positive for another, and that is the widest of several such stretches. But to count as hyperbolic it has to be larger in size than ε₂ in both, and no such range is 0.05 eV wide. Within that stretch it comes nearest at 2.51 eV, where ε is −3.0 + 19i at 49° from c and 2.6 + 17i along b."]}, "run_times": {"this_property": ["r²SCAN single point with independent-particle optics (12 atoms, 405 k-points, 162 bands, k·p interpolation between the k-points): 72 s on 16 vCPUs (AMD EPYC)."]}}